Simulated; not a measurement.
{"formula": "TaMnCo4", "space_group": "F-43m", "property": "orbital make-up of the electronic states", "method": {"name": "r²SCAN, with Löwdin's projections of the states", "program": "our DFT code", "known_error": "In our tests on 61 crystals, our DFT code and VASP agreed within 0.05 eV on a centre and 1 point on a share nine times in ten, but another choice of orbitals often changes a share by 10 to 60% of itself, and typically moves a centre by 0.1 eV, or by 0.3 for an early metal's d and 0.7 for a metal's p."}, "notes": ["Our DFT code projects the states on free atoms' orbitals, made orthogonal by Löwdin's method, and our own script averages over energy, so counts and shares are approximate.", "A shell's centre is the mean energy of the middle 80% of its filled states, over all its element's atoms, and its marks are the means around their 10% and 90% points. Its count includes its share of the bonds, so a formally empty shell has one too.", "Energies are from the Fermi level, and states are counted down to −12 eV, or −17 for Ta 5d. A shell may have gaps between its marks, so its centre is a mean and needn't be a level. Weight in a distant band can pull a mark far out, and the centre too.", "Densities of states are of both spins, and are converged to about 5%, except beside narrow peaks and in dips. Those at the Fermi level are averaged over about 0.1 eV, so beside a steep edge they take in its tail.", "The rest of the states lies in shells that aren't named, such as most elements' outer s, or in no orbital, as between the atoms. Most metals' empty p shells aren't projected on, so their neighbours' counts and shares take in part of that weight.", "These states are calculated without spin–orbit coupling, which would split Ta 5d.", "The remaining notes are on the crystal's structure and ground state.", "r²SCAN puts the magnetic metals Cr, Fe and Co too low in energy beside many of their compounds, so one that has been made can seem unstable, most of all where that element is among its competing phases.", "r²SCAN can give a metal moments that are too large, or that the real one lacks, and can choose the wrong order."], "structure": {"cell": {"a": 6.657}, "sites": [["Ta", "4a", 0, 0, 0], ["Mn", "4c", 0.25, 0.25, 0.25], ["Co", "16e", 0.6246, 0.6246, 0.6246]], "relaxed_in": "r²SCAN", "starting_structure": "a calculated one from the Alexandria database"}, "values": {"filled_shells": {"Ta 5d": {"electrons_per_atom": 4.2, "centre_eV": -2.99, "lower_mark_eV": -5.3, "upper_mark_eV": -0.8}, "Mn 3d": {"electrons_per_atom": 5.6, "centre_eV": -2.74, "lower_mark_eV": -4.6, "upper_mark_eV": -1.3}, "Co 3d": {"electrons_per_atom": 7.8, "centre_eV": -2.83, "lower_mark_eV": -4.8, "upper_mark_eV": -0.9}}, "states_at_the_fermi_level_per_eV_per_atom": 0.85, "mean_states_per_eV_per_atom_in_ranges_from_the_fermi_level": {"−1.5 to 0 eV": 0.76, "−0.3 to 0 eV": 1.13, "0 to 0.3 eV": 0.57, "0 to 1.5 eV": 0.92}, "shares_at_the_fermi_level_percent": {"Co 3d": 65, "Ta 5d": 14, "Mn 3d": 7, "the rest": 14}, "states_at_the_fermi_level_per_eV_per_atom_of_its_element": {"Ta 5d": 0.7, "Mn 3d": 0.35, "Co 3d": 0.83}}, "ground_state": {"method": "r²SCAN", "program": "our DFT code", "energy_above_hull_meV_per_atom": 36, "magnetic_order": "ferromagnetic"}, "notes_on_the_results": {"notes": ["Within 1.5 eV of the Fermi level the density of states, per eV and atom and averaged over about 0.1 eV, is highest (1.51) at +0.70 eV. It stays above half of that from +0.33 to +1.08 eV. Within 1.5 eV of the Fermi level it is lowest (0.43) at −0.75 eV."]}, "run_times": {"this_property": ["Our DFT code, r²SCAN single point with density of states (6 atoms, 9×9×9 k-mesh, 17×17×17 k-mesh for the density of states, spin-polarised): 83 s on 4 vCPUs (AMD EPYC)."]}}